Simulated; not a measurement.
{"formula": "Ti5Fe4Ni", "space_group": "P4/mmm", "property": "optical response and colour of a metal", "method": {"name": "r²SCAN", "program": "dft", "known_error": "In our tests on 21 metals, its reflectance near 633 nm missed the measured one by 4 percentage points in the median, but by 19 to 28 in copper, TiN and AuAl₂, and in an earlier test by 38 in VN."}, "notes": ["The spectrum is that of independent particles, without local fields or spin–orbit coupling. The free electrons' damping isn't calculated, but taken as 0.1 eV. The transitions between bands are smeared by 0.1 eV, and their lifetimes, which would smooth peaks and dips, are left out.", "A reflectance is a flat surface's at normal incidence, and the colour is that of its mirror reflection in daylight. They and ε are means over polarisations. The film is free-standing and has that mean ε, and the sunlight is AM1.5G. The sphere is far smaller than the wavelength, and a value for a range is a mean over photon energy. The dip is the lowest clear local minimum from 390 to 750 nm, and its place is only rough.", "These are the figures of the magnetic order that is given, and can change much with that order. The plasma energy and colour can be far off if the moments are false.", "The lowest plasmon is taken as the first energy at which ε₁ rises through zero with an ε₂ under 2, or under 5 if that zero is sharp. The strongest peak of energy loss can lie far higher. Over 8 eV ε₁ often grazes zero, so the plasmon can be many eV wide, and another zero could have counted. Its energy hasn't been tested against measurement.", "The remaining notes are on the crystal's structure and ground state.", "r²SCAN puts the magnetic metals Cr, Fe and Co too low in energy beside many of their compounds, so one that has been made can seem unstable, most of all where that element is among its competing phases.", "r²SCAN can give a metal moments that are too large, or that the real one lacks, and can choose the wrong order."], "structure": {"cell": {"a": 2.97, "c": 14.874}, "sites": [["Ti", "1a", 0, 0, 0], ["Ti", "2g", 0, 0, 0.1986], ["Ti", "2g", 0, 0, 0.3965], ["Fe", "2h", 0.5, 0.5, 0.1], ["Fe", "2h", 0.5, 0.5, 0.3017], ["Ni", "1d", 0.5, 0.5, 0.5]], "relaxed_in": "r²SCAN", "starting_structure": "a calculated one from the Alexandria database"}, "values": {"unscreened_plasma_energy_of_free_electrons_eV": 3.86, "least_unscreened_plasma_energy_over_polarisations_eV": 3.37, "polarisation_of_plasmon_and_onset": "across c", "lowest_plasmon_eV": 15.76, "interband_onset_eV": null, "reflectance_percent": {"450 nm": 51, "550 nm": 51, "633 nm": 54, "650 nm": 54}, "permittivity_at_633_nm": {"ε1": 6.1, "ε2": 25}, "dip_in_reflectance": {"wavelength_nm": 510, "reflectance_percent": 51}, "interband_ε2": {"0.5 eV": 57, "0.75 eV": 34, "1 eV": 26, "1.25 eV": 24, "1.5 eV": 23, "2 eV": 24, "3 eV": 24, "5 eV": 12}, "colour_CIELAB": {"L*": 77, "a*": 2, "b*": 1, "C*": 2}, "sunlight_absorbed_by_an_opaque_piece_percent": 44, "daylight_through_a_10_nm_film_percent": 20, "width_of_hyperbolic_range_eV": 0.0, "absorption_of_a_small_sphere_in_water_um2_per_um3": {"400 to 700 nm": 9.5, "700 to 1350 nm": 4.9}, "mean_interband_ε2_from_800_to_2500_nm": 30}, "ground_state": {"method": "r²SCAN", "program": "dft", "energy_above_hull_meV_per_atom": 16, "magnetic_order": "ferrimagnetic"}, "notes_on_the_results": {"notes": ["The free electrons' plasma energy is 3.86 eV (4.1 across c and 3.4 along c). The plasmon is given for light polarised across c, where the crystal conducts best. That polarisation's ε₁ first rises through zero at 0.99 eV, but with an ε₂ of 28 that is too damped to count as a plasmon. The lowest zero that is sharp, or has little loss, is the plasmon at 15.76 eV.", "Up to 8 eV, the mean ε₂ of the transitions between bands has a local peak of 27 at 3.3 eV. For light polarised across c, the ε₂ of the transitions between bands is already over 1 at 0.3 eV, the lowest energy that is looked at, so no onset is given. A clear window, in which it stays under 1 just above the plasmon, is looked for only where the plasmon lies under 5 eV.", "The absorption of a small sphere of it in water has no strong, clear peak between 0.5 and 5 eV, but rises to 36 μm² per μm³ by 5 eV. The sphere's plasmon needs ε₁ near −3.5 and a small ε₂.", "From 3.31 eV to 3.44 eV, ε₁ is negative for one polarisation and positive for another, and that is the widest of several such stretches. But to count as hyperbolic it has to be larger in size than ε₂ in both, and no such range is 0.05 eV wide. Within that stretch it comes nearest at 3.39 eV, where ε is 1.4 + 28i across c and −1.4 + 25i along c."]}, "run_times": {"this_property": ["r²SCAN single point with independent-particle optics (10 atoms, 648 k-points, 168 bands, k·p interpolation between the k-points, spin-polarised): 5.8 min on 4 vCPUs (AMD EPYC)."]}}